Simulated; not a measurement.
{"formula": "LaScIn2", "space_group": "Fm-3m", "property": "Bader charges", "method": {"name": "r²SCAN, with Bader's analysis of the density", "program": "our DFT code", "known_error": "In our tests on over 100 crystals, our DFT code's and VASP's mean charges of an element differed by 0.01 e in the median, and by about 0.3 e at most, in perchlorates, where our DFT code's match a calculation with all the electrons."}, "notes": ["A Bader charge is not an oxidation state: in a salt it's usually smaller, and in an alloy it also counts how the atoms share the space.", "Our own script averages the atoms' charges, and gives any maximum of the density on a bond between two like atoms of a non-metal or metalloid to those atoms.", "Electrons between the atoms, as in an electride, count as an atom's unless the density has a maximum there."], "caution": "The crystal's structure or ground state is in some doubt; see the notes after the results.", "values": {"mean_charges_e": {"La": 1.15, "Sc": 1.34, "In": -1.25}, "mean_basin_volumes_Å3": {"La": 24.5, "Sc": 15.1, "In": 33.8}}, "structure": {"cell": {"a": 7.539}, "sites": [["La", "4a", 0, 0, 0], ["Sc", "4b", 0.5, 0.5, 0.5], ["In", "8c", 0.25, 0.25, 0.25]], "relaxed_in": "r²SCAN", "starting_structure": "a calculated one from the Alexandria database"}, "ground_state": {"method": "r²SCAN", "program": "our DFT code", "energy_above_hull_meV_per_atom": 71, "magnetic_order": "none"}, "notes_on_the_results": {"notes": ["The remaining notes are on the crystal's structure and ground state.", "Another structure of this formula, one from Alexandria in space group P4/mmm, lies 42 meV per atom below the crystal."]}, "run_times": {"this_property": ["Our DFT code, r²SCAN single point with Bader charges (4 atoms, 2,000 k-points): 10 s on 4 vCPUs (Intel Xeon)."]}}